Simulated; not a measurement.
{"formula": "Na2U2O5F2", "space_group": "I4/mmm", "property": "refractive index and optical absorption", "method": {"name": "r²SCAN+U by independent particles, moved to HSE06's gap, without excitons, local fields, phonons or spin–orbit coupling", "program": "dft", "known_error": "We have no test on magnets, and in our tests on 54 other crystals with direct gaps over 1.2 eV, it missed the refractive index measured below the gap by 3% on average."}, "notes": ["In a magnet one shift for all transitions is crude, and those within an ion's own shell, which colour many such crystals, are missing. With uranium, spin–orbit coupling could lower the edge by anything from almost nothing to about 1.2 eV, and no value from this spectrum is corrected for that. If p, d or f levels of uranium form a band edge, spin–orbit coupling mixes them, which can brighten a weak or forbidden transition, though not one that parity forbids, and can shrink the spread between polarisations. r²SCAN+U misplaces the f levels of uranium, so the transitions from or to them are unreliable.", "Spin–orbit coupling, which is left out, splits a partly filled f shell, and may change the gap and this spectrum markedly.", "The onsets share the error of HSE06's gap. We have no test on such magnets, and in our tests on four magnetic dioxides of actinides HSE06 missed the measured gap by 0.3 eV on average.", "The remaining notes are on the crystal's structure and ground state.", "The ground state's moments on uranium are the spins alone, without the orbital moments that spin–orbit coupling brings. The real moments on uranium, and their order, may be quite different, or they may vanish.", "In our tests on UO₂, CeO₂ and CeF₃, the gap in r²SCAN+U was about 1 to 3 eV too narrow (against the measured gaps in Chen and Kaltsoyannis, J. Phys. Chem. C 126, 11426, 2022; Lukens et al., Chemical Science, 2023; and Itoh et al., Journal of Luminescence, 2009).", "With spin–orbit coupling a gap in r²SCAN+U is usually too narrow, so it needn't be nearer the real one than the gap without.", "r²SCAN+U can choose the wrong magnetic order, or give one to a crystal that really has none."], "caution": "Some of these results are doubtful; see the notes after them.", "values": {"refractive_index_at_long_wavelengths": 1.81, "electronic_permittivity": 3.28, "refractive_index_at_589_nm": 1.85, "refractive_index_at_589_nm_by_polarisation": {"across c": 1.89, "along c": 1.78}, "birefringence_at_long_wavelengths": 0.096, "birefringence_at_589_nm": 0.106, "abbe_number": 27, "onset_of_direct_absorption_at_1_per_μm_eV": 4.0, "onset_above_band_gap_eV": 0.15, "onset_of_direct_absorption_at_10_per_μm_eV": 5.08, "direct_absorption_at_589_nm_per_μm": 0, "efficiency_of_an_ideal_solar_cell_0.5_μm_thick_by_direct_absorption_percent": 0.1}, "structure": {"cell": {"a": 4.231, "c": 20.581}, "sites": [["Na", "4e", 0, 0, 0.3163], ["U", "4e", 0, 0, 0.1017], ["O", "2a", 0, 0, 0], ["O", "8g", 0, 0.5, 0.1159], ["F", "4e", 0, 0, 0.2104]], "relaxed_in": "r²SCAN+U (U = 1 eV on uranium)", "starting_structure": "a calculated one from the Alexandria database"}, "ground_state": {"method": "r²SCAN+U", "program": "dft", "energy_above_hull_meV_per_atom": 64, "magnetic_order": "antiferromagnetic"}, "notes_on_the_results": {"notes": ["Every transition is moved up by 1.35 eV, which makes the least direct gap 3.88 eV, as in HSE06. The band gap in HSE06 is 3.85 eV, and without phonons nothing is absorbed between the two.", "The transition across r²SCAN+U's least direct gap is forbidden or nearly so: its Kane energy 2|p|²/m is under 0.01 eV. The first transition at that point whose mean Kane energy is 1 eV or more lies 1.54 eV higher.", "Some polarisation reaches 1 per μm at 3.90 eV, but from 4.05 to 4.88 eV none does, and only at 4.94 eV do they all. By axis, it is first reached at 3.90 eV across c and 4.94 eV along c. In between, the strongest absorption falls back to 0.21 per μm, at 4.44 eV.", "Up to 11 eV, the mean ε₂, smoothed by 0.1 eV, has peaks of 5.2 at 5.9 eV, 3.2 at 7.0 eV, 2.9 at 8.5 eV and 3.1 at 9.2 eV.", "A weaker band lies below the main absorption, and the onset at 1 per μm may be either's."]}, "run_times": {"this_property": ["HSE06 single point with band energies, 2 runs (22 atoms, 20 k-points, bands at 7 k-points, spin-polarised): 5.3 to 6.7 min each on 16 vCPUs (Intel Xeon).", "PBEsol+U single point, 2 runs (22 atoms, 15 k-points, spin-polarised): 38 to 45 s each on 4 vCPUs (Intel Xeon).", "PBEsol+U search for the lowest filling of the orbitals (22 atoms, 15 k-points, spin-polarised, light settings): 2.0 min on 4 vCPUs (Intel Xeon).", "r²SCAN+U single point with independent-particle optics, 2 runs (22 atoms, 100 k-points, spin-polarised): 49 s (1 k-point for the optics, 86 empty bands) and 15 min (123 empty bands, k·p interpolation between the k-points) on 16 vCPUs (Intel Xeon).", "Together these used 7.7 vCPU-hours."]}}